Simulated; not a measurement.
{"formula": "Ba7Bi4O", "space_group": "C2/m", "property": "phonon spectrum", "method": {"name": "harmonic phonons by finite displacements in r²SCAN+rVV10", "program": "Our DFT code for the forces and phonopy 4.13 for the interpolation, with our own scripts for the force constants and sums", "known_error": "In our tests of r²SCAN, 11 of 136 crystals with a measured structure had an imaginary mode, and in 7 crystals whose lowest mode was at 20i to 73i cm⁻¹, VASP's lay within 9 cm⁻¹ of it."}, "notes": ["The force constants are from frozen waves at 6 distinct wavevectors, on a superlattice that is at least 11 Å across.", "The LO–TO splitting is from Born charges and ε∞ found by perturbation theory in our DFT code with r²SCAN.", "The optical frequencies at Γ are without the shift of the longitudinal modes.", "The zone's boundary is listed only where a wave doubles the cell.", "The dispersion's lines are in the reciprocal axes of the conventional cell, and run from Γ up to the wave that doubles the primitive cell. A point with * is interpolated, which is least sure for the lowest branches, and can make a real mode imaginary. At ζ = 0 the longitudinal modes have their shift for that direction.", "A negative frequency is an imaginary one.", "Wavevectors q are in the reciprocal axes of the conventional cell.", "The vibrations are calculated without spin–orbit coupling, which can shift them with such heavy atoms.", "The remaining notes are on the crystal's structure and ground state.", "Without spin–orbit coupling, the gap in r²SCAN+rVV10 of a compound of Pb, Bi or Po can be far wider than the real one, as it is in PbTe and Bi₂Te₃.", "With spin–orbit coupling a gap in r²SCAN+rVV10 is usually too narrow, so it needn't be nearer the real one than the gap without."], "caution": "Some of these results are doubtful; see the notes after them.", "structure": {"cell": {"a": 18.306, "b": 5.809, "c": 12.492, "beta": 127.83}, "sites": [["Ba", "2a", 0, 0, 0], ["Ba", "4i", 0.1411, 0, 0.5367], ["Ba", "4i", 0.2907, 0, 0.1395], ["Ba", "4i", 0.4318, 0, 0.7636], ["Bi", "4i", 0.0806, 0, 0.7864], ["Bi", "4i", 0.2215, 0, 0.3361], ["O", "2b", 0, 0.5, 0]], "relaxed_in": "r²SCAN+rVV10", "starting_structure": "a calculated one from the Alexandria database"}, "values": {"has_imaginary_modes": true, "most_imaginary_frequency_cm-1": -119, "most_imaginary_at": "Γ", "highest_frequency_cm-1": 428, "optical_frequencies_at_gamma_cm-1": [-119, 36, 37, 40, 40, 47, 49, 49, 55, 56, 58, 60, 64, 69, 71, 73, 74, 76, 81, 90, 91, 92, 96, 96, 96, 97, 101, 104, 106, 109, 125, 190, 402], "highest_longitudinal_frequency_at_gamma_cm-1": 428, "frequencies_at_zone_boundary_cm-1": {"q = (1, 0, 1/2)": [-119, 19, 21, 27, 35, 36, 40, 40, 41, 41, 49, 52, 55, 59, 61, 67, 71, 73, 75, 76, 79, 84, 89, 90, 90, 94, 96, 96, 99, 100, 106, 111, 112, 125, 192, 401], "q = (0, 0, 1/2)": [-118, 19, 24, 25, 30, 31, 41, 44, 46, 47, 47, 48, 51, 51, 62, 62, 70, 72, 78, 78, 81, 82, 89, 92, 92, 95, 96, 99, 101, 103, 106, 107, 109, 127, 191, 427], "q = (1, 0, 0)": [-118, 25, 27, 30, 31, 34, 34, 35, 40, 44, 51, 56, 57, 58, 60, 64, 68, 69, 75, 80, 82, 82, 87, 90, 93, 93, 94, 96, 98, 100, 108, 110, 112, 127, 194, 414], "q = (1/2, 1/2, 1/2)": [29, 34, 35, 39, 41, 42, 46, 47, 48, 50, 54, 57, 57, 61, 62, 62, 69, 71, 73, 74, 78, 80, 85, 86, 88, 95, 96, 99, 100, 108, 108, 112, 138, 167, 184, 400], "q = (1/2, 1/2, 0)": [30, 33, 37, 37, 44, 45, 47, 48, 49, 51, 52, 53, 58, 60, 62, 63, 64, 69, 70, 79, 79, 84, 86, 86, 87, 94, 97, 99, 101, 107, 107, 112, 138, 168, 183, 401]}, "dispersion_cm-1": {"(ζ, 0, 0)": {"ζ = 0": [-119, 0, 0, 0, 36, 37, 40, 40, 47, 49, 49, 55, 56, 58, 60, 64, 70, 71, 73, 74, 81, 83, 90, 91, 93, 96, 96, 97, 99, 101, 106, 109, 113, 125, 194, 408], "ζ = 1/2*": [-119, 16, 16, 28, 33, 34, 39, 42, 42, 45, 47, 51, 54, 56, 62, 69, 70, 72, 74, 78, 80, 82, 87, 91, 94, 94, 96, 97, 98, 101, 107, 110, 112, 126, 194, 411], "ζ = 1": [-118, 25, 27, 30, 31, 34, 34, 35, 40, 44, 51, 56, 57, 58, 60, 64, 68, 69, 75, 80, 82, 82, 87, 90, 93, 93, 94, 96, 98, 100, 108, 110, 112, 127, 194, 414]}, "(0, ζ, 0)": {"ζ = 0": [-93, 0, 0, 0, 36, 37, 40, 40, 47, 49, 49, 55, 56, 59, 60, 64, 69, 71, 73, 74, 76, 81, 90, 92, 95, 96, 96, 97, 100, 101, 104, 109, 125, 125, 190, 402], "ζ = 1/2*": [31, 32, 35, 41, 44, 44, 46, 48, 48, 50, 52, 55, 56, 60, 62, 63, 66, 70, 71, 76, 78, 84, 86, 87, 87, 94, 97, 99, 101, 107, 107, 112, 138, 168, 183, 401], "ζ = 1": [-118, 25, 27, 30, 31, 34, 34, 35, 40, 44, 51, 56, 57, 58, 60, 64, 68, 69, 75, 80, 82, 82, 87, 90, 93, 93, 94, 96, 98, 100, 108, 110, 112, 127, 194, 414]}, "(0, 0, ζ)": {"ζ = 0": [-119, 0, 0, 0, 36, 37, 40, 40, 47, 49, 49, 55, 56, 58, 64, 66, 69, 71, 73, 74, 78, 81, 90, 91, 94, 96, 96, 97, 101, 104, 106, 109, 109, 125, 190, 428], "ζ = 1/4*": [-119, 11, 15, 20, 31, 34, 40, 42, 46, 49, 49, 52, 54, 55, 63, 65, 69, 71, 75, 77, 78, 81, 91, 91, 95, 95, 96, 97, 101, 104, 107, 107, 109, 126, 191, 428], "ζ = 1/2": [-118, 19, 24, 25, 30, 31, 41, 44, 46, 47, 47, 48, 51, 51, 62, 62, 70, 72, 78, 78, 81, 82, 89, 92, 92, 95, 96, 99, 101, 103, 106, 107, 109, 127, 191, 427]}}, "density_of_states": {"bin_width_cm-1": 25, "percent_of_modes": [3, 23, 26, 25, 12, 3, 1, 3, 0, 0, 0, 0, 0, 0, 0, 0, 3, 0], "percent_imaginary": 1.7}, "mean_frequency_cm-1": null, "zero_point_energy_meV_per_atom": null, "vibrational_entropy_J_per_K_mol_atoms": null, "isochoric_heat_capacity_J_per_K_mol_atoms": null}, "ground_state": {"method": "r²SCAN+rVV10", "program": "our DFT code", "energy_above_hull_meV_per_atom": 110, "magnetic_order": "none"}, "notes_on_the_results": {"notes": ["There are imaginary modes at 4 of the 6 wavevectors that were calculated. The lowest calculated mode is 119i cm⁻¹ at Γ. It has 80% of its kinetic energy on O and 20% on Ba, and moves the atoms mostly along b. O moves furthest. So the crystal would distort at 0 K, unless zero-point motion prevents it. Heat can make such a structure stable, which harmonic phonons can't show.", "The sums over the modes don't count as values, since they need every mode to be real. With every imaginary mode, which is 1.7% of all, taken as a real one of the same size, the sums over the zone give a mean frequency of 84 cm⁻¹, a zero-point energy of 15.7 meV per atom, and at 298 K an entropy of 52.1 and a heat capacity of 24.4 J/(K·mol of atoms). The lowest gap in the spectrum runs from 168 to 183 cm⁻¹."]}, "run_times": {"this_property": ["Our DFT code, r²SCAN+rVV10 single point, 107 runs: from 12 s (12 atoms, 64 k-points) to 61 s (24 atoms, 32 k-points) on 16 vCPUs, summing to 69 min.", "Our DFT code, r²SCAN DFPT permittivity and Born charges with their ground state (12 atoms, 48 k-points, further k-points of its own for the field's response): 2.3 min on 16 vCPUs (AMD EPYC).", "phonopy, phonon spectrum and thermal properties from given force constants (12 atoms): 6 s on 4 vCPUs (Intel Xeon).", "phonopy, phonon density of states from given force constants (12 atoms): 3 s on 4 vCPUs (Intel Xeon).", "phonopy, phonon dispersion from given force constants (12 atoms): 1 s on 4 vCPUs (Intel Xeon).", "Together these used 19 vCPU-hours."]}}